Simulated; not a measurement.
{"formula": "Pd", "space_group": "Fm-3m", "property": "relaxed structure and ground state", "method": {"name": "HSEsol", "program": "dft", "in_general": "The crystal is relaxed with density functional theory in a plane-wave PAW code, using HSEsol, a hybrid of PBEsol with a quarter of exact exchange at short range, with spin. DFT starts from a learned potential's guess (PET-MAD or PET-OMat) where that lies near the starting structure, and from the starting structure too where the guess goes far. A few collinear magnetic orders are tried wherever a moment survives, and the relaxation keeps the starting symmetry unless such an order lowers it. All this is at 0 K, for perfectly ordered crystals, without zero-point energy, spin–orbit coupling, a Hubbard U or long-range dispersion forces. Here r²SCAN relaxes each crystal first and searches its magnetic orders. HSEsol then relaxes it again on a coarser k-mesh, and its energy is corrected to the usual mesh by the change that r²SCAN shows between the two. In HSE06, where we tested it, that leaves an error of about 2 meV per atom in an insulator, and up to 20 in a metal. Where both functionals give a crystal no moments and a gap of over 0.15 eV, and r²SCAN shows that the coarser mesh displaces its structure, that is corrected in the same way.", "caveats": ["In a magnetic alloy or element, HSEsol has several states of the d orbitals, and one of lower symmetry may lie below this one. In our tests in HSE06 one did in four of eight such metals, by 0.04 to 0.21 eV per atom.", "HSEsol keeps HSE06's screening length, which HSE06's authors chose partly by its agreement with 13 solids' measured band gaps."]}, "notes": ["In a magnetic alloy or element, HSEsol has several states of the d orbitals, and one of lower symmetry may lie below this one. In our tests in HSE06 one did in four of eight such metals, by 0.04 to 0.21 eV per atom.", "HSEsol began from r²SCAN's result, and ran on a coarser k-mesh. Its energy is corrected to the usual mesh by the change that r²SCAN shows between the two, which in a metal leaves it uncertain by 5 to 20 meV per atom."], "structure": {"cell": {"a": 3.868}, "sites": [["Pd", "4a", 0, 0, 0]], "relaxed_in": "HSEsol", "starting_structure": "a measured one from the Crystallography Open Database", "before_relaxation": {"space_group": "Fm-3m", "cell": {"a": 3.893}, "sites": [["Pd", "4a", 0, 0, 0]]}}, "values": {"volume_Å3_per_atom": 14.47, "density_g_per_cm3": 12.21, "formation_energy_eV_per_atom": 0.0, "band_gap_eV": 0.0, "magnetic_order": "ferromagnetic", "net_spin_moment_μB_per_formula_unit": 0.48, "largest_atomic_spin_moment_μB": 0.52}, "measured": ["Measured at an unlisted temperature: a = 3.890 Å (Wyckoff, Crystal Structures, volume 1, 1963; COD 9008478). The relaxed volume is 1.7% smaller.", "The calculation began from the structure of COD 9009820 (Ellner, Journal of the Less Common Metals, 1981, doi:10.1016/0022-5088(81)90140-5)."], "notes_on_the_results": {"notes": ["Relaxed Pd: space group Fm-3m, 1 atom in the primitive cell, 14.47 Å³ per atom, 12.21 g/cm³", "Neighbours: Pd has 12 Pd at 2.74 Å [cuboctahedron].", "Formation energy: 0.000 eV per atom, from fcc Pd (space group Fm-3m, ferromagnetic in the lowest state that our search found in HSEsol, unlike the real metal).", "Magnetism: ferromagnetic, with a net moment of 0.48 μB per formula unit (μ₀M = 0.390 T). The moments within atomic spheres, whose radii are about 0.4 of each atom's shortest bond and so grow with it, are Pd 0.52 μB. This order is the lowest that a search in r²SCAN found from seven collinear starts. In r²SCAN itself, the best order with opposed spins lies 11.7 meV per Pd above parallel spins.", "r²SCAN had relaxed the crystal to 14.97 Å³ per atom.", "Band gap (HSEsol): none, so it is a metal."]}, "run_times": {"this_calculation": ["r²SCAN single point, 11 runs: from 4 s (1 atom, 8×8×8 k-mesh, spin-polarised) to 10 s (4 atoms, 1,024 k-points, spin-polarised, light settings) on 4 vCPUs, summing to 72 s.", "r²SCAN relaxation, 3 runs (1 atom): from 6 s (24×24×24 k-mesh, 6 steps) to 12 s (24×24×24 k-mesh, spin-polarised, 4 steps) on 4 vCPUs (AMD EPYC), summing to 25 s.", "HSEsol single point, 3 runs (1 atom, 14×14×14 k-mesh): from 13 s to 39 s (spin-polarised) on 16 vCPUs (Intel Xeon), summing to 80 s.", "HSEsol relaxation (1 atom, 14×14×14 k-mesh, spin-polarised, 5 steps): 1.8 min on 16 vCPUs (Intel Xeon).", "Together these used 56 vCPU-minutes."]}}